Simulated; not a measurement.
{"formula": "Rb2ZrW3O12", "space_group": "R-3m", "property": "band gap", "method": {"name": "HSE06, without phonons or spin–orbit coupling, but for the values that name the coupling", "program": "dft", "known_error": "In our tests on 25 oxides of early transition metals to which it gave 2 to 4 eV, HSE06 missed the measured gap, mostly an edge of absorption, by 0.4 eV on average, and was usually too wide."}, "notes": ["HSE06's band edges were sought on its k-mesh, at points where the ground state's bands lie at or near their edges, and where its own levels pointed to a narrower gap. So a place that symmetry doesn't fix is usually taken from those bands, and is only rough.", "The change that spin–orbit coupling makes to the gap is from HSE06 made self-consistent with it.", "Coordinates of k are in the reciprocal axes of the conventional cell."], "caution": "The crystal's structure or ground state is in some doubt; see the notes after the results.", "structure": {"cell": {"a": 7.311, "c": 18.292}, "sites": [["Rb", "6c", 0, 0, 0.3689], ["Zr", "3a", 0, 0, 0], ["W", "9d", 0.5, 0, 0.5], ["O", "18h", 0.1229, 0.8771, 0.1835], ["O", "18h", 0.1334, 0.8666, 0.9334]], "relaxed_in": "r²SCAN", "starting_structure": "a calculated one from the Alexandria database"}, "values": {"band_gap_eV": 3.96, "gap_type": "indirect", "valence_top_at": "near k = (0.28, 0, 1.44)", "conduction_bottom_at": "Γ", "least_direct_gap_eV": 4.02, "least_direct_gap_at": "near k = (0.36, 0.36, 0)", "band_gap_with_spin_orbit_eV": 3.75, "least_direct_gap_with_spin_orbit_eV": 4.0}, "ground_state": {"method": "r²SCAN", "program": "dft", "energy_above_hull_meV_per_atom": 20, "band_gap_eV": 3.0, "band_gap_with_spin_orbit_eV": 2.79, "magnetic_order": "none"}, "notes_on_the_results": {"notes": ["The remaining notes are on the crystal's structure and ground state.", "Another structure of this formula, one built by analogy with a form of Rb₂MnW₃O₁₂, in space group C2, lies 19 meV per atom below the crystal."]}, "run_times": {"this_property": ["HSE06 single point with band energies, 2 runs (18 atoms): 15 s (16 k-points, bands at 2 k-points) and 50 s (50 k-points, bands at 5 k-points) on 16 vCPUs (Intel Xeon).", "HSE06+SOC single point with band energies (18 atoms, 16 k-points, bands at 2 k-points): 3.1 min on 16 vCPUs (Intel Xeon).", "Together these used 66 vCPU-minutes."]}}